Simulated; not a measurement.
{"formula": "Zr2Ir", "space_group": "I4/mcm", "property": "optical response and colour of a metal", "method": {"name": "r²SCAN", "program": "dft", "known_error": "In our tests on 21 metals, its reflectance near 633 nm missed the measured one by 4 percentage points in the median, but by 19 to 28 in copper, TiN and AuAl₂, and in an earlier test by 38 in VN."}, "notes": ["The spectrum is that of independent particles, without local fields or spin–orbit coupling. The free electrons' damping isn't calculated, but taken as 0.1 eV. The transitions between bands are smeared by 0.1 eV, and their lifetimes, which would smooth peaks and dips, are left out.", "A reflectance is a flat surface's at normal incidence, and the colour is that of its mirror reflection in daylight. They and ε are means over polarisations. The film is free-standing and has that mean ε, and the sunlight is AM1.5G. The sphere is far smaller than the wavelength, and a value for a range is a mean over photon energy. The dip is the lowest clear local minimum from 390 to 750 nm, and its place is only rough.", "The lowest plasmon is taken as the first energy at which ε₁ rises through zero with an ε₂ under 2, or under 5 if that zero is sharp. The strongest peak of energy loss can lie far higher. Over 8 eV ε₁ often grazes zero, so the plasmon can be many eV wide, and another zero could have counted. Its energy hasn't been tested against measurement.", "The remaining notes are on the crystal's structure and ground state.", "A real form can lie above another if it is made at high pressure or temperature. DFT can also misrank two forms, as r²SCAN puts rutile above anatase, and hcp Co above bcc."], "caution": "The crystal's structure or ground state is in some doubt; see the notes after the results.", "structure": {"cell": {"a": 6.501, "c": 5.779}, "sites": [["Zr", "8h", 0.1735, 0.6735, 0], ["Ir", "4a", 0, 0, 0.25]], "relaxed_in": "r²SCAN", "starting_structure": "a calculated one from the Materials Project"}, "values": {"unscreened_plasma_energy_of_free_electrons_eV": 3.39, "polarisation_of_plasmon_and_onset": "none, as they are those of the mean ε", "lowest_plasmon_eV": 15.55, "interband_onset_eV": null, "reflectance_percent": {"450 nm": 50, "550 nm": 54, "633 nm": 55, "650 nm": 54}, "permittivity_at_633_nm": {"ε1": 2.7, "ε2": 23}, "dip_in_reflectance": {"wavelength_nm": 700, "reflectance_percent": 53}, "interband_ε2": {"0.5 eV": 68, "0.75 eV": 71, "1 eV": 51, "1.25 eV": 32, "1.5 eV": 22, "2 eV": 22, "3 eV": 15, "5 eV": 12}, "colour_CIELAB": {"L*": 79, "a*": -3, "b*": 4, "C*": 5}, "sunlight_absorbed_by_an_opaque_piece_percent": 41, "daylight_through_a_10_nm_film_percent": 20, "width_of_hyperbolic_range_eV": 0.0, "absorption_of_a_small_sphere_in_water_um2_per_um3": {"400 to 700 nm": 14, "700 to 1350 nm": 5.1}, "mean_interband_ε2_from_800_to_2500_nm": 49}, "ground_state": {"method": "r²SCAN", "program": "dft", "energy_above_hull_meV_per_atom": 33, "magnetic_order": "none"}, "notes_on_the_results": {"notes": ["The mean ε₁ first rises through zero at 0.44 eV, but with an ε₂ of 75 that is too damped to count as a plasmon. The lowest zero that is sharp, or has little loss, is the plasmon at 15.55 eV.", "The mean ε₂ of the transitions between bands is already over 1 at 0.3 eV, the lowest energy that is looked at, so no onset is given. A clear window, in which it stays under 1 just above the plasmon, is looked for only where the plasmon lies under 5 eV.", "At 633 nm, by axis, ε is −0.89 + 22i across c and 9.9 + 24i along c. Depending on the polarisation, it reflects 56% across c and 52% along c, a contrast of 3 points by the unrounded values.", "The absorption of a small sphere of it in water has no strong, clear peak between 0.5 and 5 eV, but rises to 45 μm² per μm³ by 5 eV. The sphere's plasmon needs ε₁ near −3.5 and a small ε₂.", "From 2.25 eV to 2.94 eV, ε₁ is negative for one polarisation and positive for another, and that is the widest of several such stretches. But to count as hyperbolic it has to be larger in size than ε₂ in both, and no such range is 0.05 eV wide. Within that stretch it comes nearest at 2.41 eV, where ε is −5.7 + 21i across c and 5.2 + 20i along c.", "The remaining notes are on the crystal's structure and ground state.", "The crystal lies 33 meV per atom above another structure of this formula, one from Alexandria in space group Pnma."]}, "run_times": {"this_property": ["r²SCAN single point with independent-particle optics (6 atoms, 8×8×8 k-mesh, 66 empty bands): 6.8 min on 4 vCPUs (AMD EPYC)."]}}